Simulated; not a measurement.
{"formula": "LiGaTe2", "space_group": "I-42d", "property": "an insulator's gap by self-consistent GW, with excitons in the screening", "method": {"name": "QSGW with the vertex, starting from the crystal as relaxed in r²SCAN+rVV10", "program": "VASP 6.6.1; our DFT code", "as_run": ["QSGW with the vertex, by VASP on top of our DFT code's G₀W₀, on the structure that r²SCAN+rVV10 relaxed in our DFT code, without spin–orbit coupling or phonons. Starting from HSE06, the levels and orbitals are iterated in both G and the screening, first plainly and then with the attraction between electrons and holes in the screening."], "by_quantity": ["band gap, least direct gap: QSGW with the vertex"], "in_general": "Quasiparticle self-consistent GW, with a vertex that adds the attraction between electrons and holes to its screening, and so removes most of plain QSGW's excess. A like method missed measured gaps by 0.3 eV on average over 101 crystals (Großmann and colleagues, 2025). Spin–orbit coupling and phonons, which both narrow gaps, are left out. Our DFT code calculates the first step and VASP the further cycles. Our own scripts extrapolate the first step in plane waves and k-points, add the cycles' change, corrected for their coarse mesh, and interpolate onto denser bands.", "caveats": ["The vertex's step is from 16 k-points, with 26 filled bands and 24 empty ones. The numerical error is about ±0.24 eV, its largest part from the vertex's bands and cycles."]}, "notes": ["QSGW with the vertex, by VASP on top of our DFT code's G₀W₀, on the structure that r²SCAN+rVV10 relaxed in our DFT code, without spin–orbit coupling or phonons. Starting from HSE06, the levels and orbitals are iterated in both G and the screening, first plainly and then with the attraction between electrons and holes in the screening.", "The attraction between electrons and holes makes the electrons screen more strongly, and that is what narrows the gap."], "values": {"band_gap_by_QSGW_with_the_vertex_in_eV": 3.08, "least_direct_gap_by_QSGW_with_the_vertex_in_eV": 3.16}, "structure": {"cell": {"a": 6.335, "c": 11.754}, "sites": [["Li", "4a", 0, 0, 0], ["Ga", "4b", 0, 0, 0.5], ["Te", "8d", 0.2654, 0.25, 0.125]], "relaxed_in": "r²SCAN+rVV10", "starting_structure": "a calculated one from the Materials Project"}, "notes_on_the_results": {"notes": ["Band gap by QSGW with the vertex: 3.08 eV, indirect, from Γ to the zone-boundary point k = (0, 0, 1). The least direct gap is 3.16 eV, at Γ. Here k is in the reciprocal axes of the conventional cell.", "Between the two edge states HSE06 gives a gap of 2.50 eV, one step of GW from it gives 3.10, QSGW gives 3.36 and QSGW with the vertex gives 3.08.", "Spin–orbit coupling narrows r²SCAN's gap by 0.22 eV, which isn't included."], "on_the_method": {"uncertainty_of_the_calculation": {"band gap": "0.24 eV"}}}, "run_times": {"this_calculation": ["Our DFT code, G₀W₀@HSE06 quasiparticle energies with their ground state (8 atoms, 16 k-points, 583 bands, 100 eV screening cutoff): 50 s on 4 vCPUs (AMD EPYC).", "Our DFT code, G₀W₀@HSE06 quasiparticle energies with their ground state (8 atoms, 32 k-points, 583 bands, 100 eV screening cutoff): 40 s on 16 vCPUs (AMD EPYC).", "Our DFT code, G₀W₀@r²SCAN quasiparticle energies with their ground state, 3 runs (8 atoms, 4 k-points): from 7 s (583 bands, 100 eV screening cutoff) to 33 s (1,191 bands, 165 eV screening cutoff) on 4 vCPUs (AMD EPYC), summing to 58 s.", "Our DFT code, G₀W₀@r²SCAN quasiparticle energies with their ground state (8 atoms, 4 k-points, 2,301 bands, 260 eV screening cutoff): 44 s on 16 vCPUs (AMD EPYC).", "Our DFT code, r²SCAN+rVV10 single point with band energies (8 atoms, 36 k-points, bands at 5 k-points): 6 s on 4 vCPUs (Intel Xeon 6975P-C).", "Our DFT code, r²SCAN single point, 2 runs (8 atoms): 9 s (36 k-points) and 10 s (200 k-points) on 4 vCPUs.", "Our DFT code, r²SCAN single point with band energies, 3 runs (8 atoms, 36 k-points): from 6 s (bands at 2 k-points) to 13 s (bands at 49 k-points) on 4 vCPUs, summing to 29 s.", "Our DFT code, r²SCAN+SOC single point with band energies (8 atoms, 36 k-points, with a search for the band edges over many further k-points): 4 s on one H100 GPU."]}}